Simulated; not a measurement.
{"formula": "MoSCl", "space_group": "F-43m", "property": "relaxed structure and formation energy", "method": {"name": "r²SCAN", "program": "dft", "known_error": "On oxides and halides in our tests, it missed measured formation enthalpies by 0.07 eV per atom and volumes by 1% on average. Its competing phases and elements may have used any of our builds. Put on one zero, their energies agreed within 0.13 meV per atom in nine of ten, but about one magnetic run in fifty ended in another state."}, "notes": ["A learned potential took the relaxation's first steps, and DFT finished it. No distortion of lower symmetry was looked for, except any that an order of spins or orbitals brings, so the crystal may be unstable against one.", "The hull is built from a list of measured and predicted phases of these elements, in the same method. Most of those were relaxed by a learned potential and then loosely by DFT, which in a few left the potential's cell as it was.", "In our tests the cohesive energies of 22 transition metals missed by 0.4 eV per atom on average, and a compound carries its elements' errors in proportion.", "The formation energy is relative to bcc Mo, orthorhombic S₈ and Cl₂ molecules.", "Our list of phases has no other structure of this formula, so none was compared.", "The relaxed crystal is itself among the listed phases, one from the Materials Project."], "values": {"formation_energy_eV_per_atom": -1.097, "energy_above_hull_meV_per_atom": 0, "cohesive_energy_eV_per_atom": 4.39, "band_gap_eV": 1.1, "gap_is_direct": true, "least_direct_gap_eV": 1.1, "density_g_per_cm3": 4.67, "volume_Å3_per_atom": 19.36, "magnetic_order": "none", "dimensions_of_bonding": 3, "is_polar": false, "nearest_neighbours_Å": {"Mo–S": 2.33, "Mo–Cl": 2.65}, "neighbours": {"Mo": "3 S at 2.33 Å, 3 Cl at 2.65 Å and 3 Mo at 2.77 Å [MoS₃Cl₃ octahedron, angles 76 to 105°]", "S": "3 Mo at 2.33 Å", "Cl": "3 Mo at 2.65 Å"}, "lowest_mixture_of_other_formulas": [{"formula": "MoCl2", "space_group": "Cmce", "share_of_atoms": 0.5, "formation_energy_eV_per_atom": -1.172, "structure_is_from": "the Materials Project"}, {"formula": "MoS2", "space_group": "P6_3/mmc", "share_of_atoms": 0.5, "formation_energy_eV_per_atom": -0.977, "structure_is_from": "the Materials Project"}], "energy_above_that_mixture_meV_per_atom": -23}, "structure": {"cell": {"a": 9.759}, "sites": [["Mo", "16e", 0.1005, 0.1005, 0.1005], ["S", "16e", 0.8662, 0.8662, 0.8662], ["Cl", "16e", 0.3684, 0.3684, 0.3684]], "relaxed_in": "r²SCAN", "before_relaxation": {"source": "a calculated one from the Materials Project", "space_group": "F-43m", "cell": {"a": 9.805}, "sites": [["Mo", "16e", 0.101, 0.101, 0.101], ["S", "16e", 0.8661, 0.8661, 0.8661], ["Cl", "16e", 0.368, 0.368, 0.368]]}}, "notes_on_the_results": {"notes": ["Through its 3 S and 3 Cl, Mo shares edges with 6 Mo.", "No lower state came from starting with parallel or opposed spins.", "The band gap is direct, at X.", "At its size, the gap in r²SCAN is typically 20 to 40% too narrow, by our tests, and can be under half the real one."]}, "run_times": {"relaxation_and_ground_state": ["The learned potential PET-MAD, first guess at the structure, which DFT may not use (12 atoms): 9 s on 4 vCPUs (AMD EPYC).", "r²SCAN single point, 4 runs (12 atoms): from 5 s (3×3×3 k-mesh, light settings) to 13 s (4×4×4 k-mesh, spin-polarised) on 4 vCPUs, summing to 38 s.", "r²SCAN relaxation (12 atoms, 4×4×4 k-mesh, 4 steps): 11 s on 4 vCPUs (Intel Xeon).", "r²SCAN single point with band energies, 2 runs (12 atoms, 4×4×4 k-mesh): 6 s (bands at 3 k-points) and 10 s (bands at 20 k-points) on 4 vCPUs (AMD EPYC).", "Together these used 4.9 vCPU-minutes."]}}